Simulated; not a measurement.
{"formula": "TlAuH2Cl8", "space_group": "P-1", "property": "lattice thermal conductivity", "of": {"temperature_K": 600}, "method": {"name": "the phonons' Boltzmann equation with three-phonon, four-phonon and isotope scattering, and wave-like tunnelling between branches, on forces from r²SCAN+rVV10", "program": "The DFT code, phono3py 4.13 and FourPhonon 1.3, with our own scripts for the force constants", "known_error": "In our tests near 300 K, some in PBEsol, crystals that were too anharmonic for this method or had imaginary modes came out at 0.3 to 4 times the measured value."}, "notes": ["The crystal is taken as perfectly ordered, and any mixing of its elements on one kind of site, as in a solid solution, would usually lower the conductivity, and greatly if their masses differ widely.", "An element's sites are numbered in the order in which the structure lists them.", "Wavevectors q are in the reciprocal axes of the conventional cell.", "The vibrations are calculated without spin–orbit coupling, which can shift them with such heavy atoms.", "The remaining notes are on the crystal's structure and ground state.", "In our tests on compounds of Rh, Ir, Pd, Pt or Au with oxygen or a halogen, the gap in r²SCAN+rVV10 was typically 30 to 50% narrower than HSE06's, which may itself be too wide."], "caution": "Some of these results are doubtful; see the notes after them.", "structure": {"cell": {"a": 6.655, "b": 6.68, "c": 7.605, "alpha": 66.6, "beta": 88.78, "gamma": 73.4}, "sites": [["Tl", "1a", 0, 0, 0], ["Au", "1g", 0, 0.5, 0.5], ["H", "2i", 0.3873, 0.9983, 0.749], ["Cl", "2i", 0.0619, 0.4271, 0.8198], ["Cl", "2i", 0.1398, 0.9675, 0.298], ["Cl", "2i", 0.3431, 0.288, 0.5077], ["Cl", "2i", 0.4096, 0.8086, 0.9096]], "relaxed_in": "r²SCAN+rVV10", "starting_structure": "a calculated one from the Alexandria database"}, "values": {"conductivity_W_per_m_K": null}, "ground_state": {"method": "r²SCAN+rVV10", "program": "dft", "energy_above_hull_meV_per_atom": 10, "magnetic_order": "none"}, "notes_on_the_results": {"notes": ["The conductivity isn't settled, since in displacements as large as thermal motion's at 600 K the cubic forces are 34.9% of the harmonic ones, and we trust force constants of the lattice at rest only up to 30%. The fitted force constants give no imaginary phonon.", "Its phonons' widths are on average 37.6% of their frequencies, counting none as over 100%, where we trust this perturbation theory only up to 8%. Without four-phonon scattering, whose calculated rates are unsure once they are so high, the mean width would be 9.6%. Much of the heat would pass by tunnelling between modes, which this method overestimates in a crystal of weakly bound layers, chains or molecules. The solution itself came to 0.76 W/(m K), as a mean over directions. That and the figures below may be far off, and count as no values. In our tests, crystals that were too anharmonic mostly came out at 0.4 to 0.9 times their measured conductivities, but CuI at 4 times. The force constants were fitted to the forces in 142 randomly displaced supercells, with Born charges found by perturbation theory with r²SCAN.", "By direction, the solution came to 0.29 W/(m K) along a, 0.62 along b and 0.76 along c, and its principal values are 0.24, 0.30 and 1.76. The lowest lies 34° from b. The lowest isn't settled, since much of it is tunnelling between modes, which this method overestimates across weakly bound layers or chains. The middle principal value, 0.30, may be too high, since 75% of it is tunnelling between modes, which this method overestimates across weakly bound chains or molecules.", "The heat capacity is 1.55 MJ/(m³ K). In displacements as large as classical thermal motion's, the cubic forces are 35% of the harmonic ones. The strongest bonds set that figure, which says little of a loosely held atom. Over all the modes, most of which carry little heat, the phonons' widths are on average 37.6% of their frequencies, and would be 9.6% without four-phonon scattering. Four-phonon collisions make 44% of the scattering of those that carry the heat.", "Half of the heat is carried by phonons below 19 cm⁻¹, and nine tenths below 64, in a spectrum that reaches 2247 and whose widest gap runs from 686 to 2173. Half is carried by free paths of over 2.7 nm, in modes that hold 0.62% of the heat capacity. Half is carried by phonons that are faster than 1.3 km/s, and half by those that live longer than 1.9 ps. These medians follow whichever modes still carry the heat, so more scattering can raise them.", "By frequency, in steps of 20 cm⁻¹ from zero, the shares of the heat are 52, 33, 5, 3, 1 and 2%, with 5% above 120. By branch, counted from the lowest at each wavevector, the first 6 carry 24, 30, 29, 2, 2 and 1%, and the other 30 together 12%.", "These are the 8 modes with the largest shares of the heat on this mesh of 729 wavevectors, each with its number of equivalent wavevectors, its frequency, speed and lifetime, and their joint share: branch 3 at q = (0, 0, 1/9), ×2, 14 cm⁻¹, 2.6 km/s, 6.8 ps, 3.3%; branch 3 at q = (0, 1/9, 0), ×2, 15 cm⁻¹, 2.4 km/s, 5.3 ps, 2.3%; branch 3 at q = (1/9, 0, 0), ×2, 13 cm⁻¹, 2.3 km/s, 5.2 ps, 2.3%; branch 1 at q = (1/9, 0, 0), ×2, 4 cm⁻¹, 2.0 km/s, 7.2 ps, 2.3%; branch 3 at q = (1/9, 0, −1/9), ×2, 17 cm⁻¹, 2.5 km/s, 4.1 ps, 1.8%; branch 3 at q = (0, 1/9, 1/9), ×2, 14 cm⁻¹, 2.2 km/s, 4.5 ps, 1.8%; branch 2 at q = (0, 0, 1/9), ×2, 9 cm⁻¹, 1.6 km/s, 9.2 ps, 1.8%; branch 3 at q = (1/9, 1/9, 0), ×2, 13 cm⁻¹, 2.0 km/s, 5.2 ps, 1.7%. The modes nearest Γ also stand for the longer waves that the mesh misses, so their shares, and those of the lowest frequencies, depend on the mesh. The four-phonon rates are sampled at random, so the lifetime and share of a mode that is scattered mostly that way can be far off.", "It would be 13% higher without four-phonon scattering, the same with one isotope of each element, and the same by relaxation times. Tunnelling between modes gives 88% of it, or 0.68 W/(m K), which is left out of the shares of the heat above. In grains of 100 nm, whose walls scatter every phonon, it is 0.76 W/(m K), or 100% as much. That includes 0.68 W/(m K) of tunnelling, which was calculated again with the walls' scattering added to the modes' widths. Of the heat in those grains, tunnelling aside, half is carried below 20 cm⁻¹ and nine tenths below 68, and the lowest three branches carry 82%. Tunnelling isn't calculated again for the mean values without four-phonon scattering and with one isotope of each element, but is held at 0.68 W/(m K).", "By the fitted force constants, the lowest optical mode at Γ is 39 cm⁻¹, with 42% of its kinetic energy on Tl, 29% on Au and 29% on Cl; and the lowest mode of the waves that double the cell, at q = (0, 1/2, 1/2), is 14 cm⁻¹, moving the atoms mostly along a, with 41% of its kinetic energy on Cl (11% on Cl4 and 11% on Cl1), 32% on Tl and 27% on Au. Under 40 cm⁻¹ the fit can be off by tens of cm⁻¹, and can hide a weak instability. A mode can be low because its atoms are heavy, so these shares needn't show which atom is held most loosely.", "At 600 K its phonons are strongly damped. Heat then also shifts their frequencies, which is left out, and can change the value by a third or more. The widths and the four-phonon share may be too high, and the conductivity too low, since the crystal has stiff bonds, with phonons up to 2247 cm⁻¹, and where such bonds swing, as in a molecular ion, this method can overstate four-phonon scattering. Hydrogen's zero-point motion is large, and its effect on the force constants is left out. In our test, r²SCAN gave LiH 1.5 times its measured conductivity, and NaH 3 times a pressed pellet's.", "In its harmonic spectrum, by frozen waves, a mode at Γ or on the zone's boundary is too soft, beside the calculation's noise, to be sure of its frequency or that it's real."]}, "run_times": {"this_property": ["Drawing of randomly displaced supercells: 2 s on 4 vCPUs (Intel Xeon).", "r²SCAN+rVV10 single point, 146 runs: from 7 s (36 atoms, 9 k-points) to 64 s (60 atoms, 9 k-points) on 16 vCPUs (Intel Xeon), summing to 37 min.", "r²SCAN DFPT permittivity and Born charges with their ground state (12 atoms, 48 k-points, further k-points of its own for the field's response): 19 s on 16 vCPUs (AMD EPYC).", "phono3py and FourPhonon, phonon Boltzmann transport with three-phonon scattering and randomly sampled four-phonon processes, after a fit of force constants to given forces (12 atoms, 729 three-phonon q-points): 11 min on 16 vCPUs (AMD EPYC).", "Together these used 13 vCPU-hours."]}}